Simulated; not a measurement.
{"formula": "SrThS3", "space_group": "Pnma", "property": "relaxed structure and formation energy", "method": {"name": "r²SCAN+rVV10", "program": "our DFT code"}, "notes": ["A learned potential took the relaxation's first steps, and DFT finished it. No distortion of lower symmetry was looked for, except any that an order of spins or orbitals brings, so the crystal may be unstable against one.", "The values with spin–orbit coupling rest on a further run, with no atom moved. All the others leave it out. In our tests on ThN and ThTe, the coupling raised the formation energy by 0.01 eV per atom in our DFT code, but by 0.06 and 0.03 in VASP.", "The hull is built from a list of measured and predicted phases of these elements, in the same method. Most of those were relaxed by a learned potential and then loosely by DFT, which in a few left the potential's cell as it was.", "In our tests the cohesive energies of Th to Cm missed by up to 1 eV per atom.", "A label such as S1 counts that element's sites, in the structure's order.", "The formation energy is relative to fcc Sr (ferromagnetic in r²SCAN+rVV10, unlike the real metal; the moments lower that metal by about 8 meV per Sr atom), fcc Th and orthorhombic S₈.", "Our list of phases has no other structure of this formula, so none was compared.", "Thorium has no stable isotope, so this crystal is radioactive.", "The gap in r²SCAN+rVV10 is typically 20 to 30% too narrow, by our tests."], "structure": {"cell": {"a": 7.587, "b": 4.199, "c": 15.846}, "sites": [["Sr", "4c", 0.1297, 0.25, 0.2081], ["Th", "4c", 0.2597, 0.25, 0.9551], ["S", "4c", 0.013, 0.25, 0.4037], ["S", "4c", 0.1612, 0.25, 0.7883], ["S", "4c", 0.3706, 0.25, 0.5566]], "relaxed_in": "r²SCAN+rVV10", "before_relaxation": {"source": "a calculated one from the Alexandria database", "space_group": "Pnma", "cell": {"a": 7.656, "b": 4.216, "c": 15.994}, "sites": [["Sr", "4c", 0.1257, 0.25, 0.2097], ["Th", "4c", 0.2598, 0.25, 0.9566], ["S", "4c", 0.0152, 0.25, 0.4057], ["S", "4c", 0.1643, 0.25, 0.79], ["S", "4c", 0.3718, 0.25, 0.5565]]}}, "values": {"formation_energy_eV_per_atom": -2.385, "energy_above_hull_meV_per_atom": 25, "cohesive_energy_eV_per_atom": 5.89, "band_gap_eV": 2.35, "gap_is_direct": true, "least_direct_gap_eV": 2.35, "density_g_per_cm3": 5.47, "volume_Å3_per_atom": 25.24, "magnetic_order": "none", "formation_energy_with_spin_orbit_eV_per_atom": -2.385, "band_gap_with_spin_orbit_eV": 2.34, "least_direct_gap_with_spin_orbit_eV": 2.34, "dimensions_of_bonding": 3, "is_polar": false, "nearest_neighbours_Å": {"Th–S": 2.75, "Sr–S": 2.92}, "neighbours": {"Sr": "8 S at 2.92 to 3.41 Å", "Th": "7 S at 2.75 to 2.96 Å", "S1": "3 Th (2 at 2.84 and 1 at 2.95 Å) and 2 Sr at 3.22 and 3.41 Å", "S2": "1 Th at 2.75 Å and 4 Sr (2 at 2.92 and 2 at 3.05 Å)", "S3": "3 Th (2 at 2.82 and 1 at 2.96 Å) and 2 Sr at 3.19 Å"}, "lowest_mixture_of_other_formulas": [{"formula": "SrTh2S5", "space_group": "P2_1/c", "share_of_atoms": 0.8, "formation_energy_eV_per_atom": -2.39, "structure_is_by_analogy": true}, {"formula": "SrS", "space_group": "Fm-3m", "share_of_atoms": 0.2, "formation_energy_eV_per_atom": -2.489, "structure_is_from": "the Materials Project"}], "energy_above_that_mixture_meV_per_atom": 25}, "notes_on_the_results": {"notes": ["Through its 8 S, Sr shares faces with 4 Sr and 1 Th, edges with 4 Th, and corners with 4 Sr and 5 Th. Through its 7 S, Th shares a face with 1 Sr, edges with 4 Sr and 6 Th, and corners with 5 Sr.", "No moments survive from a start with parallel spins.", "The band gap is direct, at Γ."], "on_the_method": {"known_error": "On compounds with a large volume per atom in our tests, it missed measured formation enthalpies by 0.06 eV per atom and volumes by 1.7% on average. Its competing phases and elements may have used any of our builds. Put on one zero, their energies agreed within 0.13 meV per atom in nine of ten, but about one magnetic run in fifty ended in another state."}}, "run_times": {"relaxation_and_ground_state": ["The learned potential PET-MAD, first guess at the structure, which DFT may not use (20 atoms): 10 s on 4 vCPUs (AMD EPYC).", "Our DFT code, r²SCAN+rVV10 single point, 2 runs (20 atoms): 14 s (12 k-points) and 32 s (16 k-points, spin-polarised) on 4 vCPUs (Intel Xeon).", "Our DFT code, r²SCAN+rVV10 single point (20 atoms, 80 k-points): 15 s on 16 vCPUs (Intel Xeon).", "Our DFT code, r²SCAN+rVV10 relaxation (20 atoms, 16 k-points, 5 steps): 18 s on 16 vCPUs (Intel Xeon).", "Our DFT code, r²SCAN+rVV10 single point with band energies (20 atoms, 24 k-points, bands at 44 k-points): 21 s on 16 vCPUs (Intel Xeon).", "Our DFT code, r²SCAN+rVV10 single point with band energies (20 atoms, 24 k-points, bands at 4 k-points): 23 s on 4 vCPUs (Intel Xeon).", "Our DFT code, r²SCAN+rVV10+SOC single point with band energies (20 atoms, 12 k-points, bands at 12 k-points): 30 s on 16 vCPUs (Intel Xeon).", "Together these used 28 vCPU-minutes."]}}